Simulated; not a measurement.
{"formula": "TaP4S5Cl5", "space_group": "P-1", "property": "orbital make-up of the electronic states", "method": {"name": "r²SCAN+rVV10, with Löwdin's projections of the states", "program": "our DFT code", "known_error": "In our tests on 61 crystals, our DFT code and VASP agreed within 0.05 eV on a centre and 1 point on a share nine times in ten, but another choice of orbitals often changes a share by 10 to 60% of itself, and typically moves a centre by 0.1 eV, or by 0.3 for an early metal's d and 0.7 for a metal's p."}, "notes": ["Our DFT code projects the states on free atoms' orbitals, made orthogonal by Löwdin's method, and our own script averages over energy, so counts and shares are approximate.", "A shell's centre is the mean energy of the middle 80% of its filled states, over all its element's atoms, and its marks are the means around their 10% and 90% points. Its count includes its share of the bonds, so a formally empty shell has one too.", "Energies are from the valence-band top, and states are counted down to −17 eV. A shell may have gaps between its marks, so its centre is a mean and needn't be a level. Weight in a distant band can pull a mark far out, and the centre too.", "The shares of the highest filled and the lowest empty state are means over any states that are degenerate with them. Those within 0.3 eV can differ, since a flatter band nearby can outweigh that state.", "The rest of the states lies in shells that aren't named, such as most elements' outer s, or in no orbital, as between the atoms. Most metals' empty p shells aren't projected on, so their neighbours' counts and shares take in part of that weight.", "These states are calculated without spin–orbit coupling, which would split Ta 5d.", "The remaining notes are on the crystal's structure and ground state.", "In a crystal of molecules, the gap in r²SCAN+rVV10 was typically 35 to 45% narrower than by G₀W₀ in our tests."], "caution": "The crystal's structure or ground state is in some doubt; see the notes after the results.", "values": {"filled_shells": {"Ta 5d": {"electrons_per_atom": 3.3, "centre_eV": null, "lower_mark_eV": null, "upper_mark_eV": -2.8}, "P 3p": {"electrons_per_atom": 3.0, "centre_eV": null, "lower_mark_eV": null, "upper_mark_eV": -0.7}, "S 3p": {"electrons_per_atom": 4.3, "centre_eV": -2.74, "lower_mark_eV": null, "upper_mark_eV": -0.5}, "Cl 3p": {"electrons_per_atom": 5.3, "centre_eV": -2.64, "lower_mark_eV": -4.4, "upper_mark_eV": -1.2}}, "shares_within_0.3_eV_of_the_valence_band_top_percent": {"S 3p": 52, "P 3p": 34, "Cl 3p": 5, "Ta 5d": 1, "the rest": 8}, "shares_within_0.3_eV_of_the_conduction_band_bottom_percent": {"Ta 5d": 64, "Cl 3p": 24, "P 3p": 3, "S 3p": 3, "the rest": 6}, "shares_of_the_highest_filled_state_percent": {"S 3p": 45, "P 3p": 39, "Cl 3p": 8, "Ta 5d": 1, "the rest": 7}, "shares_of_the_lowest_empty_state_percent": {"Ta 5d": 63, "Cl 3p": 22, "S 3p": 4, "P 3p": 3, "the rest": 7}}, "structure": {"cell": {"a": 6.439, "b": 10.071, "c": 12.703, "alpha": 97.32, "beta": 103.46, "gamma": 107.7}, "sites": [["Ta", "2i", 0.1161, 0.2389, 0.3505], ["P", "2i", 0.2527, 0.1837, 0.9103], ["P", "2i", 0.3812, 0.6844, -0.0102], ["P", "2i", 0.4257, 0.0806, 0.8088], ["P", "2i", 0.4571, 0.3962, 0.7564], ["S", "2i", 0.1613, 0.3166, 0.8121], ["S", "2i", 0.2936, 0.5294, 0.0864], ["S", "2i", 0.289, 0.8625, 0.054], ["S", "2i", 0.3306, 0.8728, 0.7462], ["S", "2i", 0.4877, 0.1994, 0.6889], ["Cl", "2i", 0.022, 0.2817, 0.5137], ["Cl", "2i", 0.0403, 0.4426, 0.3075], ["Cl", "2i", 0.1124, 0.0133, 0.3717], ["Cl", "2i", 0.1517, 0.1883, 0.1697], ["Cl", "2i", 0.4984, 0.3459, 0.4289]], "relaxed_in": "r²SCAN+rVV10", "starting_structure": "a calculated one from the Materials Project"}, "ground_state": {"method": "r²SCAN+rVV10", "program": "our DFT code", "energy_above_hull_meV_per_atom": 0, "magnetic_order": "none"}, "notes_on_the_results": {"notes": ["Part of Ta 5d lies far down, among the s bands, which pull its lower mark down to −12.7 eV, and can pull its centre too, which comes out at −4.51 eV, so neither is given as a value.", "Part of P 3p lies far down, among the s bands, which pull its lower mark down to −12.6 eV, and can pull its centre too, which comes out at −4.56 eV, so neither is given as a value.", "Part of S 3p lies far down, among the s bands, which pull its lower mark down to −7.2 eV, so that isn't given as a value.", "The remaining notes are on the crystal's structure and ground state.", "Learned potentials relaxed some other structures of this formula and put them higher, and DFT didn't calculate them, so one may still be lower."]}, "run_times": {"this_property": ["Our DFT code, r²SCAN+rVV10 single point with density of states (30 atoms, 45 k-points, 300-point k-mesh for the density of states): 2.2 min on 16 vCPUs (AMD EPYC)."]}}